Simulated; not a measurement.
{"formula": "Sr5Mg19Ge12", "space_group": "P-62m", "property": "relaxed structure and formation energy", "method": {"name": "r²SCAN", "program": "dft", "known_error": "On alloys and other crystals with few anions or none in our tests, it missed measured formation enthalpies by 0.05 eV per atom and volumes by 1.5% on average. Its competing phases and elements may have used any of our builds. Put on one zero, their energies agreed within 0.13 meV per atom in nine of ten, but about one magnetic run in fifty ended in another state."}, "notes": ["A learned potential took the relaxation's first steps, and DFT finished it. No distortion of lower symmetry was looked for, except any that an order of spins or orbitals brings, so the crystal may be unstable against one.", "The hull is built from a list of measured and predicted phases of these elements, in the same method. Most of those were relaxed by a learned potential and then loosely by DFT, which in a few left the potential's cell as it was.", "A label such as Sr1 counts that element's sites, in the structure's order.", "The formation energy is relative to fcc Sr (ferromagnetic in r²SCAN, unlike the real metal; the moments lower that metal by about 8 meV per Sr atom), hcp Mg and diamond Ge.", "Our list of phases has no other structure of this formula, so none was compared.", "The relaxed crystal is itself among the listed phases, one from the Materials Project."], "caution": "Some of these results are doubtful; see the notes after them.", "structure": {"cell": {"a": 14.591, "c": 4.401}, "sites": [["Sr", "2c", "1/3", "2/3", 0], ["Sr", "3g", 0.1856, 0, 0.5], ["Mg", "1a", 0, 0, 0], ["Mg", "3f", 0.5542, 0, 0], ["Mg", "3g", 0.7175, 0, 0.5], ["Mg", "6j", 0.1749, 0.7997, 0], ["Mg", "6k", 0.1243, 0.4817, 0.5], ["Ge", "3f", 0.3643, 0, 0], ["Ge", "3f", 0.8249, 0, 0], ["Ge", "6k", 0.1682, 0.6854, 0.5]], "relaxed_in": "r²SCAN", "before_relaxation": {"source": "a calculated one from the Materials Project", "space_group": "P-62m", "cell": {"a": 14.697, "c": 4.432}, "sites": [["Sr", "2c", "1/3", "2/3", 0], ["Sr", "3g", 0.1823, 0, 0.5], ["Mg", "1a", 0, 0, 0], ["Mg", "3f", 0.5588, 0, 0], ["Mg", "3g", 0.7196, 0, 0.5], ["Mg", "6j", 0.1767, 0.8028, 0], ["Mg", "6k", 0.1241, 0.4824, 0.5], ["Ge", "3f", 0.3651, 0, 0], ["Ge", "3f", 0.8255, 0, 0], ["Ge", "6k", 0.1677, 0.6864, 0.5]]}}, "values": {"formation_energy_eV_per_atom": -0.471, "energy_above_hull_meV_per_atom": 1, "cohesive_energy_eV_per_atom": 2.92, "band_gap_eV": 0.0, "states_at_fermi_level_per_eV_per_atom": 0.06, "unenhanced_sommerfeld_coefficient_mJ_per_K2_per_mol_of_atoms": 0.14, "density_g_per_cm3": 3.63, "volume_Å3_per_atom": 22.54, "magnetic_order": "none", "dimensions_of_bonding": 3, "is_polar": false, "nearest_neighbours_Å": {"Mg–Ge": 2.55, "Sr–Ge": 3.37}, "neighbours": {"Sr1": "6 Ge at 3.37 Å and 9 Mg (6 at 3.63 and 3 at 3.69 Å)", "Sr2": "6 Ge (2 at 3.41 and 4 at 3.43 Å) and 10 Mg at 3.49 to 3.76 Å", "Mg1": "3 Ge at 2.55 Å and 6 Sr at 3.49 Å", "Mg2": "5 Ge (1 at 2.77 and 4 at 3.14 Å) and 8 Mg (2 at 3.19, 2 at 3.24 and 4 at 3.34 Å)", "Mg3": "4 Ge (2 at 2.70 and 2 at 2.72 Å), 6 Mg (4 at 3.12 and 2 at 3.24 Å) and 2 Sr at 3.63 Å", "Mg4 and Mg5": "4 Ge at 2.71 to 2.85 Å, 5 Mg at 3.12 to 3.34 Å and 3 Sr at 3.60 to 3.76 Å", "Ge1": "7 Mg (1 at 2.77, 4 at 2.82 and 2 at 2.85 Å) and 2 Sr at 3.41 Å", "Ge2": "5 Mg (1 at 2.55, 2 at 2.70 and 2 at 2.75 Å) and 4 Sr at 3.43 Å", "Ge3": "7 Mg (5 at 2.71 to 2.77 and 2 at 3.14 Å) and 2 Sr at 3.37 Å"}, "lowest_mixture_of_other_formulas": [{"formula": "Mg2Ge", "space_group": "Fm-3m", "share_of_atoms": 0.583, "formation_energy_eV_per_atom": -0.351, "structure_is_from": "the Materials Project"}, {"formula": "SrMgGe", "space_group": "P4/nmm", "share_of_atoms": 0.417, "formation_energy_eV_per_atom": -0.64, "structure_is_by_analogy": true}], "energy_above_that_mixture_meV_per_atom": 1}, "notes_on_the_results": {"notes": ["The states at the Fermi level are averaged over about 0.1 eV. Its bands overlap so little that this average may be what gives it most of them, so they and the Sommerfeld coefficient are only rough.", "No moments survive from a start with parallel spins.", "It has no gap, as the valence and conduction bands overlap, by at least 0.16 eV.", "Its bands, in r²SCAN, touch or overlap only slightly, and that functional can close a real gap."]}, "run_times": {"relaxation_and_ground_state": ["The learned potential PET-MAD, first guess at the structure, which DFT may not use (36 atoms): 10 s on 4 vCPUs (Intel Xeon).", "r²SCAN single point, 4 runs (36 atoms): from 13 s (72 k-points, light settings) to 59 s (24 k-points, spin-polarised) on 16 vCPUs, summing to 2.3 min.", "r²SCAN relaxation (36 atoms, 81 k-points, 5 steps): 76 s on 16 vCPUs (Intel Xeon).", "r²SCAN single point with band energies, 3 runs (36 atoms, 81 k-points): from 39 s (bands at 64 k-points) to 2.5 min (bands at 121 k-points) on 16 vCPUs, summing to 3.9 min.", "Together these used 2.0 vCPU-hours."]}}